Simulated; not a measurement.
{"formula": "Ba2CuAs2", "space_group": "C2/m", "property": "electric field gradients and quadrupole couplings", "method": {"name": "r²SCAN+rVV10", "program": "dft", "known_error": "In our tests on 74 crystals, 83 quadrupole couplings of various elements lay typically 10% from the measured ones, and within 25% four times in five, though small ones can be far off."}, "notes": ["The gradients are for atoms at rest. Vzz is the tensor's principal value of largest size. A coupling is the size of eQVzz/h, for the isotope's tabulated quadrupole moment Q (Stone, IAEA, INDC(NDS)-0833, 2021). A site's number counts its element's sites in the structure's order."], "caution": "The crystal's structure or ground state is in some doubt; see the notes after the results.", "structure": {"cell": {"a": 11.819, "b": 4.368, "c": 11.341, "beta": 108.45}, "sites": [["Ba", "4i", 0.0867, 0, 0.407], ["Ba", "4i", 0.3044, 0, 0.8564], ["Cu", "4i", 0.4252, 0, 0.1747], ["As", "4i", 0.0421, 0, 0.909], ["As", "4i", 0.3508, 0, 0.3499]], "relaxed_in": "r²SCAN+rVV10", "starting_structure": "a calculated one from the Alexandria database"}, "values": {"sites": {"Ba1": {"Vzz_1e21_V_per_m2": -9.78, "asymmetry": 0.3, "isotope": "137Ba", "quadrupole_coupling_size_MHz": 55.8, "highest_NQR_line_MHz": 28.3}, "Ba2": {"Vzz_1e21_V_per_m2": 8.21, "asymmetry": 0.59, "isotope": "137Ba", "quadrupole_coupling_size_MHz": 46.8, "highest_NQR_line_MHz": 24.8}, "Cu": {"Vzz_1e21_V_per_m2": 8.76, "asymmetry": 0.26, "Vzz_axis": "at 90° to its shortest bond (to As)", "isotope": "63Cu", "quadrupole_coupling_size_MHz": 46.6, "highest_NQR_line_MHz": 23.6}, "As1": {"Vzz_1e21_V_per_m2": 24.1, "asymmetry": 0.45, "isotope": "75As", "quadrupole_coupling_size_MHz": 181, "highest_NQR_line_MHz": 93.5}, "As2": {"Vzz_1e21_V_per_m2": 8.07, "asymmetry": 0.55, "isotope": "75As", "quadrupole_coupling_size_MHz": 60.7, "highest_NQR_line_MHz": 31.8}}}, "ground_state": {"method": "r²SCAN+rVV10", "program": "dft", "energy_above_hull_meV_per_atom": 28, "magnetic_order": "none"}, "notes_on_the_results": {"notes": ["By Löwdin's projections, Cu's d orbitals hold 9.76 electrons, and dxy + dx²−y² − (dxz + dyz)/2 − dz² is −0.03, with z along the axis of Vzz. These counts move charge from anions to cations, so they compare only between sites with like neighbours, and to about 0.03 electron. A positive imbalance makes Vzz more positive, but uneven p orbitals, which aren't counted, often outweigh it.", "At Ba1, Ba2, As1 and As2, a coarser mesh of k-points may change the gradient by up to a quarter, or by 0.04 × 10²¹ V/m² where it is small.", "The remaining notes are on the crystal's structure and ground state.", "The ground state's bands, in r²SCAN+rVV10, touch or overlap only slightly, and that functional can close a real gap."]}, "run_times": {"this_property": ["r²SCAN+rVV10 single point with electric field gradients, 2 runs (10 atoms): 35 s (675 k-points) and 45 s (1,440 k-points) on 16 vCPUs (AMD EPYC).", "r²SCAN+rVV10 single point (10 atoms, 400 k-points): 27 s on 16 vCPUs (AMD EPYC).", "Together these used 29 vCPU-minutes."]}}